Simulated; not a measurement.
{"formula": "Sr2Ge3O8", "space_group": "C2/m", "property": "point defect", "of": {"defect": "interstitial H"}, "method": {"name": "HSE06 supercell at one k-point, with the atoms held where r²SCAN left them after a search in PBEsol, and corrected for its size", "program": "VASP 6.6.1, with our DFT code for the band gap and the permittivities, and pydefect 0.10.1 for the correction", "known_error": "Hydrogen's levels were 0.09 eV from measured ones on average in eight semiconductors, though in wide gaps it came out deep where a shallow state is also seen."}, "notes": ["Charges from +1 to −1 were calculated, in a supercell of 78 atoms whose images lie 9.9 Å apart. There, at one mean-value k-point, away from Γ, VASP relaxed eleven defect structures with PBEsol, and then, with r²SCAN, the best at each charge that the defect held. A relaxation stops, often at its first step in the second functional, once it is predicted to gain under 4 meV more in the first or 8 meV in the second, and that gain is counted. One that runs out of steps may have up to 50 meV left. The size correction (after Kumagai and Oba) uses a static permittivity of 8.1 to 15.4 by axis.", "Only its likeliest places were calculated, so a lower one may have been missed. Only the nearest neighbours are listed, so longer bonds may be left out.", "The remaining notes are on the crystal's structure and ground state.", "The gap in r²SCAN is typically 20 to 30% too narrow, by our tests."], "caution": "Some of these results are doubtful; see the notes after them.", "values": {"host_band_gap_eV": 4.67, "stable_charges": [1, -1], "transition_levels": [{"charges": "+1/-1", "above_valence_band_eV": 3.87, "below_conduction_band_eV": 0.8}]}, "structure": {"cell": {"a": 11.768, "b": 5.973, "c": 4.969, "beta": 109.83}, "sites": [["Sr", "4i", 0.2778, 0, 0.8312], ["Ge", "2a", 0, 0, 0], ["Ge", "4h", 0, 0.2639, 0.5], ["O", "4i", 0.0936, 0, 0.3969], ["O", "4i", 0.3983, 0, 0.5256], ["O", "8j", 0.0904, 0.218, 0.8828]], "relaxed_in": "r²SCAN", "starting_structure": "a calculated one from the Alexandria database"}, "ground_state": {"method": "r²SCAN", "program": "our DFT code", "energy_above_hull_meV_per_atom": 51, "magnetic_order": "none"}, "notes_on_the_results": {"notes": ["VASP then ran HSE06 on three of the defect's structures and on the perfect cell, with the atoms held. Those are the states that were stable in r²SCAN or might become so, and the hybrid hasn't tested any other charge. The valence-band top is the perfect cell's highest level, moved by r²SCAN's step from its k-point to the true top, and the gap of 4.7 eV is HSE06's by our DFT code.", "As the Fermi level rises through the gap, the defect's charge goes from +1 to −1. (+1/−1) lies 3.87 eV above the valence-band top and 0.80 eV below the conduction-band bottom. It takes more than one electron at once (negative U), and there the charge 0 lies 0.76 eV higher by a hydrogen-like estimate.", "Counting from the valence-band top, the study from r²SCAN's energies, in the same gap, has (+1/−1) at 3.80 eV.", "At a charge of +1, it has 1 O at 0.99 Å. At a charge of −1, it has 1 Ge at 1.57 Å and 1 Sr at 2.40 Å, and 2 O atoms have moved 0.6 to 0.7 Å away from it.", "HSE06 often makes so wide a gap too narrow, by a few tenths of an eV or, in the widest, by over 2 eV, so levels may lie further from one edge or both than is given, and one just inside the true gap may be missed."]}, "run_times": {"this_property": ["Our DFT code, r²SCAN single point (13 atoms, 60 k-points): 10 s on 4 vCPUs (Intel Xeon).", "Our DFT code, HSE06 single point with band energies (13 atoms, 32 k-points, bands at 2 k-points): 39 s on 16 vCPUs (Intel Xeon).", "Our DFT code, r²SCAN single point with band energies (13 atoms, 135 k-points, bands at 4 k-points): 15 s on 4 vCPUs (Intel Xeon).", "Our DFT code, r²SCAN DFPT Γ-point phonons, permittivity and Born charges with their ground state (13 atoms, 60 k-points, further k-points of its own for the field's response): 25 s on 16 vCPUs (AMD EPYC).", "pydefect, finite-size charge corrections, 16 runs: 2 s each on 4 vCPUs (Intel Xeon), summing to 32 s.", "Its runs, timed or not, include those on the perfect crystal, and the semilocal search for the defect's structures."]}}